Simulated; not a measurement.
{"formula": "Ca3Al2N4", "space_group": "C2/c", "property": "point defect", "of": {"defect": "Si on Al's site"}, "method": {"name": "HSE06 supercell at one k-point, with the atoms held where r²SCAN left them after a search in PBEsol, and corrected for its size", "program": "VASP 6.6.1, with our DFT code for the band gap and the permittivities, and pydefect 0.10.1 for the correction", "known_error": "Twenty donors' levels were 0.13 eV from measured ones on average, but the eight deeper than 0.1 eV were 0.3 off and the worst 1.2."}, "notes": ["Charges from +1 to −1 were calculated, in a supercell of 72 atoms whose images lie 9.9 Å apart. There, at one mean-value k-point, away from Γ, VASP relaxed nine defect structures with PBEsol, and then, with r²SCAN, the best at each charge that the defect held. A relaxation stops, often at its first step in the second functional, once it is predicted to gain under 4 meV more in the first or 8 meV in the second, and that gain is counted. One that runs out of steps may have up to 50 meV left. The size correction (after Kumagai and Oba) uses a static permittivity of 15 to 20 by axis.", "Only the nearest neighbours are listed, so longer bonds may be left out.", "The remaining notes are on the crystal's structure and ground state.", "The gap in r²SCAN is typically 20 to 30% too narrow, by our tests."], "caution": "Some of these results are doubtful; see the notes after them.", "structure": {"cell": {"a": 10.553, "b": 8.23, "c": 5.495, "beta": 92.14}, "sites": [["Ca", "4e", 0, 0.1014, 0.25], ["Ca", "8f", 0.1157, 0.362, 0.546], ["Al", "8f", 0.2047, 0.1187, 0.912], ["N", "8f", 0.1221, 0.319, 0.0194], ["N", "8f", 0.1632, 0.0734, 0.5817]], "relaxed_in": "r²SCAN", "starting_structure": "a measured one from the Crystallography Open Database"}, "values": {"host_band_gap_eV": 3.75, "stable_charges": [1, 0], "transition_levels": [{"charges": "+1/0", "above_valence_band_eV": 3.69, "below_conduction_band_eV": 0.06, "kind": "shallow donor"}]}, "ground_state": {"method": "r²SCAN", "program": "our DFT code", "energy_above_hull_meV_per_atom": 0, "magnetic_order": "none"}, "notes_on_the_results": {"notes": ["VASP then ran HSE06 on three of the defect's structures and on the perfect cell, with the atoms held. Those are the states that were stable in r²SCAN or might become so, and the hybrid hasn't tested any other charge. The valence-band top is the perfect cell's highest level, moved by r²SCAN's step from its k-point to the true top, and the gap of 3.7 eV is HSE06's by our DFT code.", "As the Fermi level rises through the gap, the defect's charge goes from +1 to 0. (+1/0) is shallow: no deeper state of its electron was found, and a hydrogen-like model with a calculated band mass of 1.3 free-electron masses binds it by roughly 0.063 eV. No negative state was found to be stable in the gap (though the crossing (+1/−1) lies only 0.26 eV inside the conduction band).", "Counting from the valence-band top, the study from r²SCAN's energies, in the same gap, has (+1/0) shallow, about 0.063 eV from the conduction-band bottom by a hydrogen-like model.", "At a charge of +1, it has 4 N at 1.77 to 1.81 Å, where Al had 4 N at 1.89 to 1.97 Å.", "In HSE06 some of the charge is in a band at a charge of 0, so that state is left out.", "These further numbers aren't settled. A state at a charge of 0 isn't counted, since some of the charge is in a band. If it is counted, then by HSE06's own states, at +1, 0 and −1, (+1/0) lies 0.17 eV below the conduction-band bottom. The energy of so spread an electron depends on the cell. At its one k-point, the perfect crystal's lowest empty level lies 0.16 eV above the conduction-band bottom, and the electron gains up to 0.14 eV by exchange with itself.", "A shallow level's depth isn't the hybrid's own, since the model takes its mass and permittivity from the study in r²SCAN. HSE06 often makes so wide a gap too narrow, by a few tenths of an eV or, in the widest, by over 2 eV, so levels may lie further from one edge or both than is given, and one just inside the true gap may be missed.", "Another form of this crystal is 5 meV per atom lower, so this one may be unstable to a distortion that this supercell can't hold."]}, "run_times": {"this_property": ["Our DFT code, r²SCAN single point (18 atoms, 48 k-points): 7 s on 4 vCPUs (AMD EPYC).", "Our DFT code, HSE06 single point with band energies (18 atoms, 50 k-points, bands at 2 k-points): 86 s on 16 vCPUs (AMD EPYC).", "Our DFT code, r²SCAN single point with band energies (18 atoms, 90 k-points, bands at 4 k-points): 13 s on 4 vCPUs (AMD EPYC).", "Our DFT code, r²SCAN DFPT Γ-point phonons, permittivity and Born charges with their ground state (18 atoms, 72 k-points, further k-points of its own for the field's response): 33 s on 16 vCPUs (AMD EPYC).", "pydefect, finite-size charge corrections, 10 runs: 2 to 3 s each on 4 vCPUs, summing to 25 s.", "Its runs, timed or not, include those on the perfect crystal, and the semilocal search for the defect's structures."]}}